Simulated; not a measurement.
{"formula": "CaBi2ScO6", "space_group": "R3", "property": "relaxed structure and formation energy", "method": {"name": "r²SCAN", "program": "dft", "known_error": "On oxides and halides in our tests, it missed measured formation enthalpies by 0.07 eV per atom and volumes by 1% on average. Its competing phases and elements may have used any of our builds. Put on one zero, their energies agreed within 0.13 meV per atom in nine of ten, but about one magnetic run in fifty ended in another state."}, "notes": ["A learned potential took the relaxation's first steps, and DFT finished it. No distortion of lower symmetry was looked for, except any that an order of spins or orbitals brings, so the crystal may be unstable against one.", "The values with spin–orbit coupling rest on a further run, with no atom moved and the spins started along c. All the others leave it out. In our tests on four compounds of Pb, formation energies lay 0.12 eV per atom below measured enthalpies on average without the coupling, and 0.03 below with it.", "The hull is built from a list of measured and predicted phases of these elements, in the same method. Most of those were relaxed by a learned potential and then loosely by DFT, which in a few left the potential's cell as it was.", "In our tests the cohesive energies of 22 transition metals missed by 0.4 eV per atom on average, and a compound carries its elements' errors in proportion.", "Without spin–orbit coupling, which lowers free atoms of Tl, Pb, Bi and Po, the cohesive energy is too high.", "A label such as Bi1 counts that element's sites, in the structure's order.", "Our list of phases has no other structure of this formula, so none was compared.", "r²SCAN can choose the wrong magnetic order, or give one to a crystal that really has none."], "caution": "Some of these results are doubtful; see the notes after them.", "structure": {"cell": {"a": 5.776, "c": 15.01}, "sites": [["Ca", "3a", 0, 0, 0], ["Bi", "3a", 0, 0, 0.2144], ["Bi", "3a", 0, 0, 0.7213], ["Sc", "3a", 0, 0, 0.5074], ["O", "9b", 0.0183, 0.3995, 0.7809], ["O", "9b", 0.0582, 0.6715, 0.2748]], "relaxed_in": "r²SCAN", "before_relaxation": {"source": "a calculated one from the Alexandria database", "space_group": "R3", "cell": {"a": 5.811, "c": 15.32}, "sites": [["Ca", "3a", 0, 0, 0], ["Bi", "3a", 0, 0, 0.2131], ["Bi", "3a", 0, 0, 0.7196], ["Sc", "3a", 0, 0, 0.5073], ["O", "9b", 0.0152, 0.3922, 0.7801], ["O", "9b", 0.0562, 0.6715, 0.2734]]}}, "values": {"formation_energy_eV_per_atom": -2.213, "energy_above_hull_meV_per_atom": 92, "cohesive_energy_eV_per_atom": 4.98, "band_gap_eV": 0.18, "gap_is_direct": false, "least_direct_gap_eV": 0.44, "density_g_per_cm3": 6.88, "volume_Å3_per_atom": 14.46, "magnetic_order": "ferromagnetic", "kind_of_order_is_decided_in_this_method": false, "net_moment_μB_per_formula_unit": 1.0, "formation_energy_with_spin_orbit_eV_per_atom": -2.117, "band_gap_with_spin_orbit_eV": 0.18, "dimensions_of_bonding": 3, "is_polar": true, "nearest_neighbours_Å": {"Sc–O": 2.07, "Bi–O": 2.27, "Ca–O": 2.3}, "neighbours": {"Ca": "6 O (3 at 2.30 and 3 at 2.41 Å) [CaO₆ octahedron, angles 75 to 106°]", "Bi1": "6 O at 2.27 Å [BiO₆ octahedron, angles 77 to 105°]", "Bi2": "6 O (3 at 2.34 and 3 at 2.43 Å) [BiO₆ octahedron, angles 73 to 107°]", "Sc": "6 O (3 at 2.07 and 3 at 2.20 Å) [ScO₆ octahedron, angles 78 to 103°]", "O1": "1 Sc at 2.07 Å, 2 Bi at 2.27 and 2.43 Å and 1 Ca at 2.41 Å", "O2": "1 Sc at 2.20 Å, 2 Bi at 2.27 and 2.34 Å and 1 Ca at 2.30 Å"}, "shortest_distances_of_other_pairs_Å": {"Bi–Sc": 3.21, "Ca–Bi": 3.22}, "lowest_mixture_of_other_formulas": [{"formula": "Ca2BiScO6", "space_group": "P2_1/c", "share_of_atoms": 0.5, "formation_energy_eV_per_atom": -2.683, "structure_is_from": "Alexandria"}, {"formula": "Bi2O3", "space_group": "P2_1/c", "share_of_atoms": 0.375, "formation_energy_eV_per_atom": -1.284, "structure_is_from": "the Materials Project"}, {"formula": "Sc2O3", "space_group": "Ia-3", "share_of_atoms": 0.125, "formation_energy_eV_per_atom": -3.857, "structure_is_from": "the Materials Project"}], "energy_above_that_mixture_meV_per_atom": 92}, "notes_on_the_results": {"notes": ["Through its 6 O, Ca shares a face with 1 Bi, edges with 3 Bi, and corners with 3 Bi and 6 Sc. Through its 6 O, Bi1 shares a face with 1 Ca, edges with 3 Sc, and corners with 3 Ca and 6 Bi (Bi–O–Bi 122 to 133°). Through its 6 O, Bi2 shares a face with 1 Sc, edges with 3 Ca, and corners with 6 Bi (Bi–O–Bi 122 to 133°) and 3 Sc. Through its 6 O, Sc shares a face with 1 Bi, edges with 3 Bi, and corners with 6 Ca and 3 Bi.", "The formation energy is relative to fcc Ca, rhombohedral Bi, hcp Sc (ferromagnetic in r²SCAN, unlike the real metal; the moments lower that metal by about 40 meV per Sc atom) and O₂ molecules.", "The magnetic order is undecided, since the lowest states are too close to rank with confidence.", "The gap depends on the order: in r²SCAN and on the same k-points, another state, with opposed spins and no net moment, has a gap that is 0.26 eV wider.", "The band gap runs from the top of the valence bands at Γ in the majority spin to the bottom of the conduction bands at the zone-boundary point k = (0, 0, 1.5) in the other. The least direct gap within one spin lies at the zone-boundary point k = (0, 0, 1.5). Here k is in the reciprocal axes of the conventional cell.", "Spin–orbit coupling changes the gap by at most a third, and on average narrows the direct gaps by under a third of the least one, so the bands are taken not to be inverted by it.", "In r²SCAN, a gap as narrow as this crystal's is often half the real one, or less.", "By the formula's charges, its Bi has a partly filled s shell, so in the real crystal those ions may split into two valences, and have no moments. In our tests the lowest forms of BaBiO₃, SrBiO₃ and BiO₂ had two Bi sites and no moments."]}, "run_times": {"relaxation_and_ground_state": ["The learned potential PET-MAD, first guess at the structure, which DFT may not use (10 atoms): 14 s on 4 vCPUs (AMD EPYC).", "r²SCAN single point, 7 runs: from 7 s (10 atoms, 98 k-points, light settings) to 23 s (10 atoms, 98 k-points, spin-polarised, light settings) on 4 vCPUs (AMD EPYC), summing to 1.7 min.", "r²SCAN single point, 11 runs (spin-polarised): from 11 s (10 atoms, 320 k-points) to 24 s (20 atoms, 196 k-points) on 16 vCPUs (AMD EPYC), summing to 2.8 min.", "r²SCAN relaxation (10 atoms, 320 k-points, spin-polarised, 8 steps): 26 s on 16 vCPUs (AMD EPYC).", "r²SCAN single point with band energies, 2 runs (10 atoms, 392 k-points, spin-polarised): 14 s (bands at 6 k-points) and 25 s (bands at 139 k-points) on 16 vCPUs (AMD EPYC).", "r²SCAN single point with band energies (10 atoms, 98 k-points, bands at 14 k-points, spin-polarised): 16 s on 4 vCPUs (AMD EPYC).", "r²SCAN+SOC single point with band energies, 2 runs (10 atoms, 98 k-points): 15 s (bands at 14 k-points) and 23 s (with a search for the band edges over many further k-points) on 16 vCPUs (AMD EPYC).", "Together these used 82 vCPU-minutes."]}}